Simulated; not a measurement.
{"formula": "LiNbS2", "space_group": "P6_3/mmc", "property": "Bader charges", "method": {"name": "r²SCAN, with Bader's analysis of the density", "program": "our DFT code", "known_error": "In our tests on over 100 crystals, our DFT code's and VASP's mean charges of an element differed by 0.01 e in the median, and by about 0.3 e at most, in perchlorates, where our DFT code's match a calculation with all the electrons."}, "notes": ["A Bader charge is not an oxidation state: in a salt it's usually smaller, and in an alloy it also counts how the atoms share the space.", "Our own script averages the atoms' charges, and gives any maximum of the density on a bond between two like atoms of a non-metal or metalloid to those atoms."], "values": {"mean_charges_e": {"Li": 0.89, "Nb": 1.51, "S": -1.2}, "mean_basin_volumes_Å3": {"Li": 3.4, "Nb": 13.5, "S": 23.2}}, "structure": {"cell": {"a": 3.371, "c": 12.891}, "sites": [["Li", "2a", 0, 0, 0], ["Nb", "2b", 0, 0, 0.25], ["S", "4f", "1/3", "2/3", 0.1281]], "relaxed_in": "r²SCAN", "starting_structure": "a measured one from the Crystallography Open Database"}, "ground_state": {"method": "r²SCAN", "program": "our DFT code", "energy_above_hull_meV_per_atom": 0, "magnetic_order": "none"}, "notes_on_the_results": {"notes": ["The remaining notes are on the crystal's structure and ground state.", "At its size, the gap in r²SCAN is typically 20 to 40% too narrow, by our tests, and can be under half the real one."]}, "run_times": {"this_property": ["Our DFT code, r²SCAN single point with Bader charges (8 atoms, 363 k-points): 7 s on 4 vCPUs (Intel Xeon)."]}}